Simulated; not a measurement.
{"formula": "Y4Zn3In", "space_group": "R-3m", "property": "relaxed structure and formation energy", "method": {"name": "r²SCAN", "program": "dft", "known_error": "On alloys and other crystals with few anions or none in our tests, it missed measured formation enthalpies by 0.05 eV per atom and volumes by 1.5% on average. Its competing phases and elements may have used any of our builds. Put on one zero, their energies agreed within 0.13 meV per atom in nine of ten, but about one magnetic run in fifty ended in another state."}, "notes": ["A learned potential took the relaxation's first steps, and DFT finished it. No distortion of lower symmetry was looked for, except any that an order of spins or orbitals brings, so the crystal may be unstable against one.", "The hull is built from a list of measured and predicted phases of these elements, in the same method. Most of those were relaxed by a learned potential and then loosely by DFT, which in a few left the potential's cell as it was.", "In our tests the cohesive energies of 22 transition metals missed by 0.4 eV per atom on average, and a compound carries its elements' errors in proportion.", "The states at the Fermi level are averaged over about 0.1 eV.", "A label such as Y1 counts that element's sites, in the structure's order.", "The formation energy is relative to hcp Y (ferromagnetic in r²SCAN, unlike the real metal; the moments lower that metal by about 40 meV per Y atom), hcp Zn and tetragonal In.", "Our list of phases has no other structure of this formula, so none was compared."], "structure": {"cell": {"a": 5.113, "c": 25.11}, "sites": [["Y", "6c", 0, 0, 0.1205], ["Y", "6c", 0, 0, 0.3707], ["Zn", "3a", 0, 0, 0], ["Zn", "6c", 0, 0, 0.2499], ["In", "3b", 0, 0, 0.5]], "relaxed_in": "r²SCAN", "before_relaxation": {"source": "a calculated one from the Alexandria database", "space_group": "R-3m", "cell": {"a": 5.13, "c": 25.242}, "sites": [["Y", "6c", 0, 0, 0.1208], ["Y", "6c", 0, 0, 0.371], ["Zn", "3a", 0, 0, 0], ["Zn", "6c", 0, 0, 0.2502], ["In", "3b", 0, 0, 0.5]]}}, "values": {"formation_energy_eV_per_atom": -0.446, "energy_above_hull_meV_per_atom": 17, "cohesive_energy_eV_per_atom": 3.36, "band_gap_eV": 0.0, "states_at_fermi_level_per_eV_per_atom": 0.87, "unenhanced_sommerfeld_coefficient_mJ_per_K2_per_mol_of_atoms": 2.05, "density_g_per_cm3": 5.84, "volume_Å3_per_atom": 23.69, "magnetic_order": "none", "dimensions_of_bonding": 3, "is_polar": false, "nearest_neighbours_Å": {"Y–Zn": 3.03, "Y–In": 3.17}, "neighbours": {"Y1": "5 Zn (1 at 3.03, 3 at 3.10 and 1 at 3.25 Å), 3 In at 3.17 Å and 3 Y at 3.62 Å", "Y2": "7 Zn (1 at 3.03, 3 at 3.10 and 3 at 3.17 Å), 1 In at 3.25 Å and 6 Y (3 at 3.50 and 3 at 3.62 Å)", "Zn1": "8 Y (2 at 3.03 and 6 at 3.10 Å) [cube]", "Zn2": "8 Y at 3.03 to 3.25 Å", "In": "8 Y (6 at 3.17 and 2 at 3.25 Å)"}, "shortest_distances_of_other_pairs_Å": {"Zn–In": 3.62, "Zn–Zn": 3.62}, "lowest_mixture_of_other_formulas": [{"formula": "YZn", "space_group": "Pm-3m", "share_of_atoms": 0.5, "formation_energy_eV_per_atom": -0.385, "structure_is_from": "the Materials Project"}, {"formula": "Y3In2", "space_group": "I4/mcm", "share_of_atoms": 0.312, "formation_energy_eV_per_atom": -0.592, "structure_is_by_analogy": true}, {"formula": "YZn2", "space_group": "Imma", "share_of_atoms": 0.188, "formation_energy_eV_per_atom": -0.453, "structure_is_by_analogy": true}], "energy_above_that_mixture_meV_per_atom": 17}, "notes_on_the_results": {"notes": ["The relaxed crystal is itself among the listed phases, one from Alexandria.", "No lower state came from starting with parallel or opposed spins."]}, "run_times": {"relaxation_and_ground_state": ["The learned potential PET-MAD, first guess at the structure, which DFT may not use (8 atoms): 10 s on 4 vCPUs (AMD EPYC).", "r²SCAN single point, 14 runs: from 4 s (8 atoms, 196 k-points, light settings) to 24 s (8 atoms, 196 k-points, spin-polarised, light settings) on 4 vCPUs, summing to 3.4 min.", "r²SCAN single point (16 atoms, 98 k-points, spin-polarised, light settings): 9 s on 16 vCPUs (Intel Xeon).", "r²SCAN single point (8 atoms, 196 k-points, spin-polarised, light settings): 3 s on one H100 GPU.", "r²SCAN relaxation (8 atoms, 242 k-points, 4 steps): 52 s on 4 vCPUs (Intel Xeon).", "r²SCAN single point with band energies (8 atoms, 256 k-points, bands at 150 k-points): 20 s on 4 vCPUs (Intel Xeon Platinum 8375C).", "Together these used 22 vCPU-minutes and 3 s of an H100."]}}